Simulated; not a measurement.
{"property": "adsorption energy", "adsorbate": "InMe3", "adsorbate_name": "trimethylindium", "adsorbate_formula": "C3H9In", "surface": "TiN(111), with a full layer of F in the places of the next N", "series": ["Adsorption of the compounds MMe3 on TiN(111), with a full layer of F in the places of the next N, changing the central atom M", "Adsorption of InMe3 on TiN(111), changing how the surface is ended"], "definition": "The energy of the slab with one adsorbate, less those of the relaxed clean slab and the free adsorbate, so that a negative one means binding. It has no zero-point, thermal or spin–orbit term.", "method": "Plane-wave PAW DFT, with a dipole correction and Gaussian smearing of 0.2 eV, extrapolated to none. r²SCAN+rVV10 relaxed the slabs at a cutoff of 570 eV with a shifted 2×2 mesh, and their energies are single points with a shifted 3×3 mesh. rev-vdW-DF2 and vdW-DF2 each relaxed the lowest structure and its references again, with no search of its own (so a looser form may be lower in it) and with the slab scaled to its own lattice, at 510 eV (570 for vdW-DF2). The free adsorbate is in a box, at Γ with 0.01 eV of smearing, relaxed from a conformer that the learned potential OrbMol chose. The DFT code's cutoffs are the middle of a smooth edge, and its single points have its search for lower electronic states. The slab's runs have no spin.", "slab": "The slab was cut from the bulk crystal, with 7 atomic layers, of which 4 are Ti. The lowest 3 are held at the bulk's places. A held layer of O covers its back. Its cell has 48 Ti, 36 N, 12 F and 12 O, and one adsorbate on one side, which is 1.08 per nm².", "search": "The learned potential PET-MAD with D3 and another learned potential proposed poses from 240 starts and 48 further moves. DFT took a few steps in 10 trials, and went on to relax 4. The search was for the whole molecule, and didn't look for its reactions, whose products may lie much lower. Starts were put in contact, so a barrier may lie between the gas and a structure here.", "known_errors": "This sort of face wasn't checked against measurements. On others r²SCAN+rVV10 mostly bound small adsorbates too strongly, with mean errors of 23% for atoms, radicals and CO on bare metals, 31% for other molecules there and 41% on bare conducting compounds. Against the RPA on its own structures, on Cu, Ru, Mo and TiN, r²SCAN+rVV10 bound molecules more strongly by 0.42 eV on average (44%, in 38 cases), and atoms and radicals by 0.45 eV (12%, in 17). rev-vdW-DF2 did so by 21% and 13%. In 70 random cases, two searches that were at least as thorough as this one differed by over 0.05 eV in five (by up to 1.2 eV, or about 50%), and in a sixth only one of them found a minimum with the molecule whole. So a lower structure is missed in a few per cent or more. In 25 cases, 1.3 to 2 times the area moved the energy by 0.02 eV on average (1%), and 0.19 at most. On ten metallic faces two more held layers moved CO's and O's energies by 0.06 eV on average (2%), and by 0.13 at most.", "notes": ["The full, ordered layer is an idealised ending."], "adsorption_energy_eV": {"r²SCAN+rVV10": -0.53, "rev-vdW-DF2": -0.42, "vdW-DF2": -0.49}, "agreement": "The 3 functionals agree on the sign. They span 0.11 eV, or 21% of r²SCAN+rVV10's value.", "log10_of_the_desorption_rate_per_s": {"about": "Only an estimate, which takes the binding energy for the barrier. Its prefactor of 1e16 per second is assumed, and could be off by two or three powers of ten. Each 0.1 eV of error in the energy is about another, and r²SCAN+rVV10 mostly binds too strongly, so the true rate is probably higher, and may lie outside the range. A reaction may come first.", "150 °C": {"r²SCAN+rVV10": 10, "range_over_the_functionals": [10, 11]}, "300 °C": {"r²SCAN+rVV10": 11, "range_over_the_functionals": [11, 12]}}, "in_r²SCAN+rVV10": {"geometry": {"about": "A bond here is a distance within 0.4 Å of the sum of two covalent radii, or 0.3 Å with H, and a partial one within about 0.7 Å.", "binding": "Its In is near enough to the surface's F for a long or partial bond.", "bonds_to_the_surface": {"adsorbate In (which had bonds to 3 C) to surface F (which had bonds to 3 Ti)": {"ang": [2.68], "bond_index_ICOBI": [0.1]}}, "height_of_its_lowest_In_over_the_outermost_F_ang": 2.79, "angles_free_and_adsorbed_deg": {"at its bonded In": [[119.3, 120.0, 120.7], [119.6, 119.7, 119.8]]}, "largest_move_in_the_slab_but_for_H_ang": {"F": 0.11}, "shortest_distance_to_its_periodic_images_ang": 5.36}, "parts_of_the_energy_eV": {"straining_the_slab": 0.02, "straining_the_adsorbate": 0.01, "between_its_periodic_images_without_the_slab": 0.0, "joining_the_two_in_those_shapes": -0.56}, "rVV10's_term_within_the_whole_eV": -0.37, "bader_charges_e": {"net_on_the_adsorbate's_atoms": 0.03, "at_its_closest_bonds_before_and_after": {"adsorbate In (which had bonds to 3 C)": [1.23, 1.26], "surface F (which had bonds to 3 Ti)": [-0.79, -0.81]}}, "dipole_of_the_free_adsorbate_debye": 0.01, "work_function_clean_and_covered_eV": [4.33, 4.53], "other_relaxed_structures": [{"binding": "No atom of it is within bonding distance of the surface, and it has no ordinary hydrogen bond.", "energy_from_the_same_zero_eV": -0.53}], "structure": {"about": "In Å, from the slab's nearest atom, with z along the outward normal.", "cell_ang": [[10.347, 0.0, 0.0], [-5.174, 8.961, 0.0], [0.0, 0.0, 30.0]], "adsorbate": ["In -2.45 -1.42 2.79", "C -0.97 -3.01 2.88", "H -0.91 -3.36 3.91", "H 0.02 -2.67 2.58", "H -1.26 -3.86 2.26", "C -4.56 -1.90 2.90", "H -4.77 -2.93 2.64", "H -5.16 -1.24 2.26", "H -4.90 -1.73 3.93", "C -1.80 0.65 2.93", "H -1.49 0.84 3.96", "H -0.95 0.85 2.28", "H -2.61 1.35 2.69"], "nearest_atoms_of_the_slab": ["F 0.00 0.00 0.00", "F -5.15 0.00 -0.08", "F -2.55 -4.49 0.00", "F -2.55 -1.47 0.11", "F 0.02 -2.98 -0.09", "F -5.18 -2.99 -0.01", "F -2.56 1.48 -0.01", "F 0.02 2.99 -0.08", "F 0.00 -5.97 0.01", "F -7.72 -1.51 0.01", "Ti -4.24 -1.54 -1.24", "Ti -1.77 -2.96 -1.24", "Ti -1.72 -0.03 -1.26"]}}, "as_the_other_functionals_relaxed_it": {"rev-vdW-DF2": {"lattice_longer_by_percent": 0.1, "binding": "No atom of it is within bonding distance of the surface, and it has no ordinary hydrogen bond.", "distance_from_its_In_to_F_ang": 2.86}, "vdW-DF2": {"lattice_longer_by_percent": 2.5, "binding": "No atom of it is within bonding distance of the surface, and it has no ordinary hydrogen bond.", "distance_from_its_In_to_F_ang": 2.88}}, "orbital_levels_from_the_vacuum_eV": {"about": "An empty level within 1.2 eV of the vacuum is left out.", "r²SCAN+rVV10": {"free_adsorbate": {"highest_filled": -6.04, "lowest_empty": -1.29}}}, "runs_below": "They are those on the slab with its adsorbate, and any that ran out of memory. The references' had like inputs, and are left out with their warnings. The first steps were stopped after six on purpose, which the DFT code can call a failure.", "run_times": ["relaxations with a learned potential, and not DFT (121 atoms): 24 s on one shared H100.", "search for poses with the learned potential PET-MAD-S 1.6.0 and D3 (121 atoms): 1,579 s on 16 vCPUs (AMD EPYC).", "r²SCAN+rVV10 first steps from several poses in the DFT code, 3 runs (121 atoms): 351 to 955 s each on 8 vCPUs (AMD EPYC).", "r²SCAN+rVV10 relaxation, 4 runs (121 atoms): 148 to 684 s each on 8 vCPUs (AMD EPYC).", "run in the DFT code that needed more memory, 2 runs: 920 to 994 s each on 8 vCPUs (AMD EPYC, Intel Xeon).", "r²SCAN+rVV10 single point (121 atoms): 936 s on 16 vCPUs (Intel Xeon).", "r²SCAN+rVV10 single point, 2 runs (121 atoms): 438 to 611 s each on 8 vCPUs (AMD EPYC).", "rev-vdW-DF2 relaxation (121 atoms): 776 s on 8 vCPUs (Intel Xeon).", "rev-vdW-DF2 single point (121 atoms): 138 s on 8 vCPUs (Intel Xeon).", "vdW-DF2 relaxation (121 atoms): 580 s on 8 vCPUs (AMD EPYC).", "vdW-DF2 single point (121 atoms): 316 s on 8 vCPUs (Intel Xeon)."]}